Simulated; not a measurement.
{"formula": "PbB5O7F3", "space_group": "Cmc2_1", "property": "phonon spectrum", "method": {"name": "harmonic phonons by finite displacements in r²SCAN", "program": "The DFT code for the forces and phonopy 4.13 for the dynamical matrices, with our own scripts for the force constants, their interpolation and the sums", "known_error": "In our tests of r²SCAN on insulators without moments, the highest optical frequency at Γ, without any longitudinal shift, was typically 1.3% from the measured one (91 crystals) and the entropy at 298 K 1.2% (62), with nine in ten within about 6 and 4%, but one soft polar mode was 30% too low. Those tests had phonopy's usual interpolation, and not this one, which hasn't been tested against measurement. It's least sure for the softest sound waves, which it can make too stiff or too soft, and so for the displacements, above all in layers, chains or molecules."}, "notes": ["The force constants are from frozen waves at 6 distinct wavevectors, on a superlattice that is at least 13 Å across. One further wave was calculated apart, and the interpolation doesn't use it.", "The LO–TO splitting is from Born charges and ε∞ found by perturbation theory with r²SCAN.", "The optical frequencies at Γ are without the shift of the longitudinal modes.", "The sums over the modes are given whether or not the crystal survives to each temperature, and leave out anharmonicity and thermal expansion.", "An instability between the calculated wavevectors could be missed, as could a weak one to a uniform strain.", "The Debye temperature is that of a Debye spectrum with the same mean frequency, and can lie far from the usual one, which rests on the sound waves.", "Wavevectors q are in the reciprocal axes of the conventional cell.", "The vibrations are calculated without spin–orbit coupling, which can shift them with such heavy atoms.", "The remaining notes are on the crystal's structure and ground state.", "The gap in r²SCAN is typically 20 to 30% too narrow, by our tests.", "With spin–orbit coupling a gap in r²SCAN is usually too narrow, so it needn't be nearer the real one than the gap without."], "structure": {"cell": {"a": 10.05, "b": 8.762, "c": 8.091}, "sites": [["Pb", "4a", 0, 0.232, 0], ["B", "4a", 0, 0.178, 0.3879], ["B", "8b", 0.1354, 0.3586, 0.5794], ["B", "8b", 0.2327, 0.2386, 0.3241], ["O", "4a", 0, 0.3136, 0.503], ["O", "8b", 0.1142, 0.1751, 0.2805], ["O", "8b", 0.1526, 0.2816, 0.7363], ["O", "8b", 0.2417, 0.3223, 0.4657], ["F", "4a", 0, 0.0471, 0.4931], ["F", "8b", 0.1327, 0.4819, 0.1036]], "relaxed_in": "r²SCAN", "starting_structure": "a measured one from the Crystallography Open Database"}, "values": {"has_imaginary_modes": false, "highest_frequency_cm-1": 1499, "optical_frequencies_at_gamma_cm-1": [39, 57, 76, 79, 80, 88, 91, 92, 103, 110, 122, 128, 142, 144, 152, 154, 161, 194, 209, 231, 239, 277, 278, 281, 295, 297, 303, 314, 323, 326, 338, 380, 401, 408, 418, 429, 446, 461, 492, 493, 500, 520, 535, 553, 556, 556, 586, 586, 595, 603, 637, 665, 667, 668, 671, 691, 700, 718, 721, 770, 774, 783, 801, 803, 817, 829, 846, 866, 937, 964, 966, 989, 992, 997, 1006, 1030, 1044, 1054, 1064, 1065, 1072, 1181, 1192, 1204, 1206, 1334, 1343, 1365, 1384, 1411, 1423, 1432, 1456], "highest_longitudinal_frequency_at_gamma_cm-1": 1479, "frequencies_at_zone_boundary_cm-1": {"q = (0, 0, 1/2)": [27, 27, 56, 56, 67, 67, 76, 76, 92, 92, 109, 109, 131, 131, 147, 147, 151, 151, 164, 164, 197, 197, 234, 234, 250, 250, 282, 282, 298, 298, 322, 322, 332, 332, 396, 396, 403, 403, 455, 455, 490, 490, 502, 502, 515, 515, 538, 538, 592, 592, 594, 594, 625, 625, 658, 658, 669, 669, 694, 694, 705, 705, 776, 776, 788, 788, 814, 814, 843, 843, 925, 925, 949, 949, 997, 997, 1004, 1004, 1054, 1054, 1058, 1058, 1104, 1104, 1195, 1195, 1198, 1198, 1358, 1358, 1391, 1391, 1415, 1415, 1450, 1450], "q = (1, 0, 0)": [34, 39, 49, 55, 68, 69, 70, 80, 89, 95, 96, 98, 99, 127, 133, 140, 146, 147, 153, 162, 200, 201, 234, 238, 271, 279, 281, 300, 302, 303, 317, 326, 328, 332, 380, 396, 408, 418, 430, 448, 463, 495, 496, 500, 523, 536, 549, 552, 558, 584, 587, 598, 604, 637, 659, 669, 673, 675, 678, 710, 717, 718, 775, 783, 792, 801, 804, 819, 843, 854, 870, 940, 959, 975, 988, 990, 997, 1000, 1009, 1056, 1060, 1065, 1078, 1100, 1194, 1197, 1205, 1218, 1332, 1348, 1359, 1380, 1412, 1429, 1431, 1499], "q = (1, 0, 1/2)": [48, 48, 67, 67, 68, 68, 78, 78, 86, 86, 104, 104, 125, 125, 150, 150, 155, 155, 161, 161, 193, 193, 234, 234, 252, 252, 279, 279, 297, 297, 324, 324, 328, 328, 394, 394, 405, 405, 456, 456, 492, 492, 500, 500, 518, 518, 537, 537, 591, 591, 595, 595, 623, 623, 659, 659, 679, 679, 684, 684, 699, 699, 781, 781, 792, 792, 814, 814, 856, 856, 923, 923, 964, 964, 988, 988, 993, 993, 1036, 1036, 1055, 1055, 1091, 1091, 1202, 1202, 1207, 1207, 1355, 1355, 1392, 1392, 1394, 1394, 1465, 1465], "q = (1/2, 1/2, 0)": [49, 59, 61, 62, 66, 76, 76, 84, 85, 89, 100, 118, 120, 128, 138, 141, 144, 147, 161, 173, 179, 180, 225, 226, 266, 268, 290, 291, 308, 314, 319, 320, 335, 338, 389, 390, 403, 404, 450, 451, 472, 476, 510, 511, 524, 524, 544, 544, 567, 568, 602, 604, 614, 616, 666, 666, 672, 674, 683, 689, 732, 733, 779, 786, 796, 798, 807, 809, 833, 834, 912, 922, 966, 971, 985, 991, 995, 998, 1023, 1032, 1070, 1085, 1089, 1093, 1169, 1176, 1228, 1229, 1339, 1339, 1384, 1390, 1422, 1428, 1447, 1456], "q = (1/2, 1/2, 1/2)": [53, 53, 60, 60, 73, 73, 79, 79, 89, 89, 101, 101, 127, 127, 142, 142, 150, 150, 175, 175, 190, 190, 235, 235, 251, 251, 273, 273, 311, 311, 326, 326, 332, 332, 387, 387, 413, 413, 446, 446, 485, 485, 496, 496, 531, 531, 545, 545, 572, 572, 603, 603, 622, 622, 662, 662, 672, 672, 689, 689, 699, 699, 782, 782, 797, 797, 814, 814, 850, 850, 920, 920, 959, 959, 986, 986, 999, 999, 1039, 1039, 1071, 1071, 1087, 1087, 1176, 1176, 1227, 1227, 1360, 1360, 1388, 1388, 1418, 1418, 1446, 1446]}, "dispersion_cm-1": {"(ζ, 0, 0)": {"ζ = 0": [0, 0, 0, 39, 57, 75, 79, 80, 88, 91, 103, 110, 110, 128, 142, 144, 145, "…", 1400, 1423, 1432, 1456, 1479], "ζ = 1/2*": [33, 47, 52, 58, 69, 77, 78, 85, 86, 87, 111, 112, 119, 128, 139, "…", 1391, 1425, 1427, 1432, 1491], "ζ = 1": [34, 39, 49, 55, 68, 69, 70, 80, 89, 95, 96, 98, 99, 127, 133, "…", 1380, 1412, 1429, 1431, 1499]}, "(0, ζ, 0)": {"ζ = 0": [0, 0, 0, 39, 57, 75, 79, 80, 88, 93, 103, 110, 112, 122, 137, 144, 144, "…", 1384, 1411, 1423, 1450, 1460], "ζ = 1/2*": [25, 27, 56, 56, 63, 72, 76, 85, 88, 95, 95, 101, 106, 128, 130, "…", 1381, 1412, 1426, 1444, 1474], "ζ = 1": [34, 39, 49, 55, 68, 69, 70, 80, 89, 95, 96, 98, 99, 127, 133, "…", 1380, 1412, 1429, 1431, 1499]}, "(0, 0, ζ)": {"ζ = 0": [0, 0, 0, 39, 57, 75, 79, 80, 91, 91, 93, 110, 122, 128, 137, 142, 144, "…", 1397, 1411, 1432, 1446, 1456], "ζ = 1/4*": [15, 28, 43, 44, 65, 72, 76, 76, 92, 92, 101, 110, 130, 131, 134, "…", 1403, 1405, 1428, 1447, 1453], "ζ = 1/2": [27, 27, 56, 56, 67, 67, 76, 76, 92, 92, 109, 109, 131, 131, 147, 147, 151, 151, 164, 164, 197, 197, 234, 234, 250, 250, 282, 282, 298, 298, "…", 1198, 1198, 1358, 1358, 1391, 1391, 1415, 1415, 1450, 1450]}}, "density_of_states": {"bin_width_cm-1": 100, "percent_of_modes": [11, 12, 7, 8, 7, 8, 10, 6, 5, 7, 7, 2, 2, 4, 4]}, "mean_frequency_cm-1": 606, "mean_frequency_by_element_cm-1": {"Pb": 77, "B": 888, "O": 592, "F": 344}, "debye_temperature_of_the_mean_frequency_K": 1162, "widest_gap_cm-1": 89, "branch_groups": [{"branches": 22, "range_cm-1": [0, 209], "kinetic_energy_percent": {"O": 34, "F": 30, "Pb": 27}}, {"branches": 12, "range_cm-1": [225, 339], "kinetic_energy_percent": {"O": 48, "F": 41, "B": 10}}, {"branches": 4, "range_cm-1": [380, 418], "kinetic_energy_percent": {"O": 65, "F": 18, "B": 17}}, {"branches": 16, "range_cm-1": [429, 637], "kinetic_energy_percent": {"O": 57, "F": 24, "B": 20}}, {"branches": 8, "range_cm-1": [650, 735], "kinetic_energy_percent": {"B": 52, "O": 42}}, {"branches": 8, "range_cm-1": [770, 857], "kinetic_energy_percent": {"O": 61, "B": 31}}, {"branches": 4, "range_cm-1": [866, 978], "kinetic_energy_percent": {"B": 49, "O": 43}}, {"branches": 10, "range_cm-1": [984, 1141], "kinetic_energy_percent": {"B": 69, "O": 27}}, {"branches": 4, "range_cm-1": [1166, 1243], "kinetic_energy_percent": {"O": 53, "B": 47}}, {"branches": 8, "range_cm-1": [1332, 1499], "kinetic_energy_percent": {"B": 71, "O": 28}}], "zero_point_energy_meV_per_atom": 112.7, "vibrational_free_energy_meV_per_atom": {"50 K": 112, "100 K": 111, "200 K": 103, "298 K": 91, "600 K": 24, "1000 K": -111}, "vibrational_entropy_J_per_K_mol_atoms": {"50 K": 1.7, "100 K": 4.6, "200 K": 10.0, "298 K": 14.8, "600 K": 26.8, "1000 K": 37.9}, "isochoric_heat_capacity_J_per_K_mol_atoms": {"50 K": 2.9, "100 K": 5.7, "200 K": 10.3, "298 K": 13.9, "600 K": 20.2, "1000 K": 22.9}, "isochoric_specific_heat_at_298_K_J_per_g_K": 0.517, "mean_on_site_force_constant_N_per_m": {"Pb": 102, "B": 591, "O": 456, "F": 199}, "rms_displacement_along_one_axis_at_298_K_Å": {"Pb": 0.1, "B": 0.095, "O": 0.109, "F": 0.14}, "rms_displacement_along_one_axis_at_0_K_Å": {"Pb": 0.035, "B": 0.054, "O": 0.058, "F": 0.068}, "rms_displacement_by_axis_at_298_K_Å": {"Pb": {"a": 0.085, "b": 0.114, "c": 0.097}, "B": {"a": 0.074, "b": 0.119, "c": 0.086}, "O": {"a": 0.073, "b": 0.148, "c": 0.093}, "F": {"a": 0.139, "b": 0.11, "c": 0.165}}}, "ground_state": {"method": "r²SCAN", "program": "dft", "energy_above_hull_meV_per_atom": 0, "magnetic_order": "none"}, "notes_on_the_results": {"notes": ["For the interpolation, each force constant, apart from the dipoles' part, which is summed by Ewald's method, is shared among its pair's periodic images, with weights that fall as the seventh power of their distance, and the shares are then adjusted to meet Born and Huang's conditions of rotational invariance and zero stress. That leaves the modes at the superlattice's own wavevectors as they were calculated.", "Calculated apart, the lowest mode is 21 cm⁻¹ at q = (0, 2/5, 0), where the interpolation gives 21.", "The zone's boundary is listed only where a wave doubles the cell. The softest mode there has 54% of its kinetic energy on Pb, 20% on O and 17% on F, and moves the atoms mostly along b. F moves furthest.", "The dispersion's lines are in the reciprocal axes of the conventional cell, and run from Γ up to the wave that doubles the primitive cell. A point with * is interpolated, which is least sure for the lowest branches, and can make a real mode imaginary, or an imaginary one real. At ζ = 0 the longitudinal modes have their shift for that direction. Only the lowest and the highest modes are listed, and … stands for the rest."]}, "run_times": {"this_property": ["r²SCAN single point, 2 runs (32 atoms): 24 s (32 k-points) and 26 s (45 k-points) on 4 vCPUs (AMD EPYC).", "r²SCAN single point, 255 runs: from 5 s (32 atoms, 32 k-points) to 50 s (160 atoms, 9 k-points) on 16 vCPUs, summing to 70 min.", "r²SCAN DFPT permittivity and Born charges with their ground state (32 atoms, 32 k-points, further k-points of its own for the field's response): 26 s on 16 vCPUs (AMD EPYC).", "phonopy, phonon spectrum and thermal properties from given force constants (32 atoms): 7 s on 4 vCPUs (AMD EPYC).", "phonopy, phonon spectrum and thermal properties from given force constants (32 atoms): 77 s on 1 vCPU (Intel Xeon).", "phonopy, phonon density of states from given force constants (32 atoms): 16 s on 1 vCPU (Intel Xeon).", "phonopy, phonon dispersion from given force constants (32 atoms): 2 s on 1 vCPU (Intel Xeon).", "Together these used 19 vCPU-hours."]}}